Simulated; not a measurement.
{"formula": "Ag2HgSiO4", "space_group": "Fmm2", "property": "elastic stiffness", "method": {"name": "r²SCAN, from the stresses under small strains with the atoms relaxed, at 0 K", "program": "dft", "known_error": "In our tests of r²SCAN on semiconductors and insulators without moments, the bulk modulus was typically 6% from the measured one (167 crystals), and the shear modulus 4%, mostly too high (57)."}, "notes": ["The values leave out spin–orbit coupling.", "The remaining notes are on the crystal's structure and ground state.", "r²SCAN puts Cu's and Ag's filled d levels too high, so such a compound's gap is typically 0.8 to 1.5 eV too narrow, and can close."], "caution": "Some of these results are doubtful; see the notes after them.", "structure": {"cell": {"a": 6.554, "b": 6.69, "c": 10.486}, "sites": [["Ag", "8b", 0.25, 0.25, 0], ["Hg", "4a", 0, 0, 0.2172], ["Si", "4a", 0, 0, 0.7628], ["O", "8c", 0, 0.1924, 0.6644], ["O", "8d", 0.2049, 0, 0.8502]], "relaxed_in": "r²SCAN", "starting_structure": "a calculated one from the Alexandria database"}, "values": {"bulk_modulus_GPa": null, "shear_modulus_GPa": null, "young_modulus_GPa": null, "poisson_ratio": null, "elastically_stable": null, "elastic_constants_GPa": null, "density_g_per_cm3": 7.34}, "ground_state": {"method": "r²SCAN", "program": "dft", "energy_above_hull_meV_per_atom": 81, "magnetic_order": "none"}, "notes_on_the_results": {"notes": ["Two cells with opposite strains lie on average 1.28 meV per atom lower than they would if their stress were linear in the strain, so the stresses give no reliable elastic constants. That happens where a strain of 1 to 3% tips the atoms towards another arrangement.", "A linear fit to the stresses all the same gives, in GPa, C₁₁ = 94.7, C₁₂ = 60.6, C₁₃ = 71.8, C₂₂ = 202, C₂₃ = 98.7, C₃₃ = 144, C₄₄ = −24.4, C₅₅ = 1.2, C₆₆ = 8.5 (atoms relaxed under strains of about 2%, x along a and y in the plane of a and b). By those the crystal would be mechanically unstable. These numbers may be far off, and don't count as results."]}, "run_times": {"this_property": ["r²SCAN relaxation in a fixed cell for the elastic constants, 2 runs (8 atoms, 15×15×15 k-mesh): 86 s (8 steps) and 88 s (9 steps) on one H100 GPU.", "r²SCAN relaxation in a fixed cell for the elastic constants, 5 runs (8 atoms, 15×15×15 k-mesh): from 41 s (1 step) to 7.8 min (10 steps) on 16 vCPUs, summing to 24 min.", "r²SCAN single point for the elastic constants (8 atoms, 15×15×15 k-mesh): 97 s on 4 vCPUs (Intel Xeon 6975P-C).", "Together these used 6.5 vCPU-hours and 2.9 min of an H100."]}}